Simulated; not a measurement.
{"formula": "Hf3Rh4Si4", "space_group": "Immm", "property": "relaxed structure and formation energy", "method": {"name": "r²SCAN", "program": "dft", "known_error": "On alloys and other crystals with few anions or none in our tests, it missed measured formation enthalpies by 0.05 eV per atom and volumes by 1.5% on average. Its competing phases and elements may have used any of our builds. Put on one zero, their energies agreed within 0.13 meV per atom in nine of ten, but about one magnetic run in fifty ended in another state."}, "notes": ["A learned potential took the relaxation's first steps, and DFT finished it. No distortion of lower symmetry was looked for, except any that an order of spins or orbitals brings, so the crystal may be unstable against one.", "The values with spin–orbit coupling rest on a further run, with no atom moved. All the others leave it out.", "The hull is built from a list of measured and predicted phases of these elements, in the same method. Most of those were relaxed by a learned potential and then loosely by DFT, which in a few left the potential's cell as it was.", "In our tests the cohesive energies of 22 transition metals missed by 0.4 eV per atom on average, and a compound carries its elements' errors in proportion.", "The states at the Fermi level are averaged over about 0.1 eV.", "A label such as Hf1 counts that element's sites, in the structure's order.", "The formation energy is relative to hcp Hf, fcc Rh and diamond Si.", "Our list of phases has no other structure of this formula, so none was compared."], "values": {"formation_energy_eV_per_atom": -1.044, "energy_above_hull_meV_per_atom": 26, "cohesive_energy_eV_per_atom": 6.46, "band_gap_eV": 0.0, "states_at_fermi_level_per_eV_per_atom": 0.45, "unenhanced_sommerfeld_coefficient_mJ_per_K2_per_mol_of_atoms": 1.07, "density_g_per_cm3": 10.41, "volume_Å3_per_atom": 15.36, "magnetic_order": "none", "formation_energy_with_spin_orbit_eV_per_atom": -1.043, "band_gap_with_spin_orbit_eV": 0.0, "states_at_fermi_level_with_spin_orbit_per_eV_per_atom": 0.45, "dimensions_of_bonding": 3, "is_polar": false, "nearest_neighbours_Å": {"Rh–Si": 2.35, "Hf–Si": 2.8}, "neighbours": {"Hf1": "6 Si (2 at 2.83 and 4 at 2.86 Å), 8 Rh at 3.25 Å and 6 Hf (4 at 3.76 and 2 at 3.83 Å)", "Hf2": "6 Si (4 at 2.80 and 2 at 2.81 Å), 6 Rh (4 at 2.87 and 2 at 2.99 Å) and 5 Hf (1 at 3.17, 2 at 3.76 and 2 at 3.83 Å) [2 more Si at 3.63 Å]", "Rh": "4 Si (1 at 2.35, 2 at 2.44 and 1 at 2.47 Å), 3 Rh (1 at 2.76 and 2 at 2.85 Å) and 5 Hf (2 at 2.87, 1 at 2.99 and 2 at 3.25 Å)", "Si1": "2 Rh at 2.35 Å, 1 Si at 2.57 Å and 6 Hf (4 at 2.80 and 2 at 2.86 Å)", "Si2": "6 Rh (4 at 2.44 and 2 at 2.47 Å) and 3 Hf (2 at 2.81 and 1 at 2.83 Å)"}, "lowest_mixture_of_other_formulas": [{"formula": "HfRhSi", "space_group": "Pnma", "share_of_atoms": 0.818, "formation_energy_eV_per_atom": -1.12, "structure_is_from": "the Materials Project"}, {"formula": "RhSi", "space_group": "Pnma", "share_of_atoms": 0.182, "formation_energy_eV_per_atom": -0.846, "structure_is_from": "the Materials Project"}], "energy_above_that_mixture_meV_per_atom": 26}, "structure": {"cell": {"a": 3.832, "b": 6.822, "c": 12.93}, "sites": [["Hf", "2a", 0, 0, 0], ["Hf", "4j", 0.5, 0, 0.3775], ["Rh", "8l", 0, 0.2977, 0.3275], ["Si", "4h", 0, 0.1887, 0.5], ["Si", "4i", 0, 0, 0.2188]], "relaxed_in": "r²SCAN", "before_relaxation": {"source": "a calculated one from the Alexandria database", "space_group": "Immm", "cell": {"a": 3.844, "b": 6.868, "c": 13.026}, "sites": [["Hf", "2a", 0, 0, 0], ["Hf", "4j", 0.5, 0, 0.3777], ["Rh", "8l", 0, 0.2974, 0.328], ["Si", "4h", 0, 0.1883, 0.5], ["Si", "4i", 0, 0, 0.2184]]}}, "notes_on_the_results": {"notes": ["The relaxed crystal is itself among the listed phases, one from Alexandria.", "No lower state came from starting with parallel spins."]}, "run_times": {"relaxation_and_ground_state": ["The learned potential PET-MAD, first guess at the structure, which DFT may not use (11 atoms): 13 s on 4 vCPUs (Intel Xeon).", "r²SCAN single point, 5 runs (11 atoms): from 12 s (192 k-points, light settings) to 27 s (540 k-points) on 4 vCPUs (AMD EPYC), summing to 1.7 min.", "r²SCAN relaxation (11 atoms, 240 k-points, 6 steps): 16 s on 16 vCPUs (Intel Xeon).", "r²SCAN single point with band energies (11 atoms, 240 k-points, bands at 210 k-points): 13 s on 16 vCPUs (AMD EPYC).", "r²SCAN single point with density of states (11 atoms, 135 k-points, 1,080-point k-mesh for the density of states): 12 s on 16 vCPUs (AMD EPYC).", "r²SCAN+SOC single point with density of states (11 atoms, 135 k-points, 1,080-point k-mesh for the density of states): 34 s on 16 vCPUs (AMD EPYC).", "Together these used 28 vCPU-minutes."]}}